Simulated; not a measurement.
{"material": "amorphous Al₇₀Zr₁₂Ba₁₁Si₇ oxide", "nominal_atomic_percent": {"Al": 27.56, "Ba": 4.33, "O": 60.63, "Si": 2.76, "Zr": 4.72}, "how_its_cells_were_made": "The learned potential PET-MAD-S 1.6 cooled 6 melts of about 102 atoms (starting temperature 3000 to 3900 K) at 65 to 86 K/ps, with its pressure corrected to DFT's, to 45% of their starting temperature, and then to 300 K in a few ps. VASP, in r²SCAN+rVV10 without spin, then relaxed each glass's atoms and volume at 0 K. Springs kept the hot anions from pairing. So fast a quench leaves more disorder than a real glass has, and the composition may really crystallise or unmix.", "cell": "Number 6 of 6. One cell's values scatter about the glass's.", "atoms_in_the_cell": {"Al": 28, "Ba": 4, "O": 62, "Si": 3, "Zr": 5}, "structure": {"method": "A learned potential's quench, last relaxed in r²SCAN+rVV10 by our DFT code.", "cubic_cell_side_angstrom": 10.751, "positions_angstrom": {"Al": [[4.75, 8.58, 1.64], [2.0, 3.75, 8.86], [6.02, 7.04, 8.88], [8.67, 1.1, 7.36], [1.0, 5.53, 6.45], [0.37, 5.18, 0.56], [7.04, 2.04, 9.54], [10.55, 0.03, 1.51], [10.16, 2.42, 9.86], [1.49, 1.9, 3.34], [7.28, 7.05, 5.82], [1.15, 0.67, 8.04], [7.74, 8.61, 2.66], [0.12, 2.75, 5.86], [5.08, 8.76, 6.85], [2.67, 3.21, 0.82], [2.04, 8.54, 6.53], [10.53, 7.85, 3.82], [1.1, 4.73, 3.65], [7.34, 6.62, 0.99], [8.79, 5.74, 3.48], [6.04, 10.15, 9.72], [5.32, 4.66, 10.3], [2.57, 6.79, 2.39], [6.96, 4.07, 4.39], [9.69, 8.0, 10.63], [6.72, 10.23, 5.29], [9.37, 10.4, 9.79]], "Ba": [[2.41, 7.39, 9.47], [4.26, 5.02, 6.51], [8.43, 4.97, 8.13], [5.21, 1.13, 2.22]], "O": [[10.56, 9.54, 0.16], [5.69, 8.81, 8.57], [4.56, 2.34, 6.41], [1.61, 7.86, 3.44], [2.57, 9.72, 5.37], [10.55, 4.26, 6.68], [2.01, 5.14, 7.87], [7.56, 10.05, 3.64], [4.28, 3.92, 0.95], [6.0, 5.41, 1.12], [9.87, 1.08, 0.14], [4.67, 6.03, 9.41], [3.15, 1.64, 0.18], [10.67, 6.57, 10.39], [9.46, 1.72, 5.9], [5.42, 9.7, 0.5], [8.77, 2.44, 8.81], [6.3, 6.51, 7.22], [10.08, 3.73, 0.33], [6.93, 1.53, 7.54], [9.47, 1.19, 2.61], [10.47, 5.93, 4.05], [8.32, 10.26, 6.32], [1.23, 5.66, 2.02], [6.26, 7.75, 2.17], [1.79, 4.37, 10.52], [1.19, 9.59, 7.7], [10.45, 9.49, 2.8], [2.05, 3.3, 2.41], [6.72, 3.65, 6.04], [8.81, 7.21, 6.61], [7.29, 5.78, 4.59], [3.9, 5.78, 2.95], [0.92, 2.32, 9.01], [6.55, 1.28, 4.92], [1.47, 1.73, 6.59], [7.65, 0.14, 9.65], [0.71, 0.61, 4.38], [10.06, 0.29, 8.22], [2.97, 0.6, 8.4], [3.59, 7.87, 7.02], [6.39, 3.69, 9.38], [8.59, 5.52, 1.72], [7.31, 6.63, 9.96], [3.1, 1.29, 4.03], [3.35, 7.64, 1.1], [2.05, 5.2, 5.07], [10.45, 9.06, 5.18], [3.95, 9.63, 2.82], [1.41, 0.62, 2.0], [5.61, 3.81, 3.29], [3.65, 3.14, 8.92], [0.8, 7.28, 6.76], [0.46, 3.15, 4.18], [9.17, 8.69, 9.07], [8.42, 8.16, 1.06], [6.3, 8.48, 5.54], [5.05, 10.43, 6.27], [5.33, 1.07, 9.54], [7.27, 2.29, 0.71], [8.74, 7.58, 3.65], [8.45, 3.77, 3.56]], "Si": [[3.77, 1.59, 9.43], [4.93, 4.81, 2.21], [6.16, 2.14, 6.26]], "Zr": [[3.29, 0.85, 5.95], [9.56, 0.08, 4.43], [8.76, 2.9, 1.75], [9.88, 8.75, 7.13], [2.04, 9.9, 3.41]]}}, "density": {"method": "The volume that VASP's r²SCAN+rVV10 gave after the learned potential's quench.", "known_error": "It was 4% from the measured density (root mean square) in 45 oxide glasses and dense films.", "g_per_cm3": 3.79}, "thermal_conductivity": {"method": "Calculated by the harmonic theory of Allen and Feldman, in r²SCAN+rVV10 without spin, by our plane-wave PAW DFT code. That relaxed the cell's atoms again at its volume, to 0.003 eV/Å, and found its force constants by perturbation theory, at 500 eV and Γ. They were interpolated to 4×4×4 wavevectors, with the long-ranged forces of the Born charges. A mode's diffusivity sums its couplings to the others by the heat flux, and we gave that sum's delta function a Gaussian's standard deviation of 1.4 meV, which is four spacings of the lower half of the modes. The modes have Bose–Einstein statistics, and the structure is frozen at every temperature. Anharmonicity, the long free paths of sound waves, any electrons' heat and a film's interfaces are left out.", "known_error": "It usually reads low, and it failed its check on films. For about 55 bulk oxide glasses at room temperature, it gave a median 0.8 of the measured value, and 0.65 to 1.1 for eight in ten. About a quarter of those were measured as diffusivities, which we multiplied by our own heat capacities. For 19 oxide and nitride films the median was 0.8 too, but that range was 0.5 to 1.6, and it predicted the changes between one laboratory's films no better than assuming none. In–Zn and In–Ga–Zn oxides read 0.45 to 0.75, and no oxide of Hf or Zr could be checked. Other temperatures are nearly unchecked, and the cold values can be much lower still, as Si₃N₄'s was at 100 K.", "at_300_k_w_per_m_k": 1.05, "along_x_y_and_z_at_300_k_w_per_m_k": [0.992, 1.12, 1.03], "by_temperature_w_per_m_k": {"100 K": 0.428, "150 K": 0.654, "200 K": 0.827, "250 K": 0.954, "300 K": 1.05, "400 K": 1.17, "500 K": 1.24, "600 K": 1.28}}, "dielectric_response": {"method": "Perturbation theory in r²SCAN+rVV10 by our DFT code, on a shifted 2×2×2 mesh, with the ions' part from the harmonic modes at Γ. One soft mode can dominate that part in a cell.", "known_error": "These weren't themselves checked against measurements. In 356 oxide cells both constants were a median 2% above those of a method in VASP, whose static constant erred by about 25% against measured oxides. That one was 1.6 to 1.8 times too high for five of nine films with much La or Zr, and only 0.4 to 0.6 of the four highest measured constants, those of Nb₂O₅, SrTa₂O₆, LaLuO₃ and a bismuth borate.", "electronic_dielectric_constant": 3.06, "static_dielectric_constant": 10.7, "mean_born_charges_e": {"Al": 2.76, "Ba": 2.72, "O": -1.94, "Si": 3.2, "Zr": 4.5}}, "run_times": ["r²SCAN+rVV10 relaxation, perturbation theory with a field and Allen–Feldman sums in our DFT code (102 atoms): 351 s on 16 vCPUs (AMD EPYC)."]}